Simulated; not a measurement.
{"formula": "HfPdGa5", "space_group": "P4/mmm", "property": "Bader charges", "method": {"name": "r²SCAN, with Bader's analysis of the density", "program": "our DFT code", "known_error": "In our tests on over 100 crystals, our DFT code's and VASP's mean charges of an element differed by 0.01 e in the median, and by about 0.3 e at most, in perchlorates, where our DFT code's match a calculation with all the electrons."}, "notes": ["Sites are numbered by element in the order of the structure's list, and are given only where an element's atoms differ by 0.05 e or more.", "A Bader charge is not an oxidation state: in a salt it's usually smaller, and in an alloy it also counts how the atoms share the space.", "Our own script averages the atoms' charges, and gives any maximum of the density on a bond between two like atoms of a non-metal or metalloid to those atoms.", "Electrons between the atoms, as in an electride, count as an atom's unless the density has a maximum there.", "The values leave out spin–orbit coupling."], "structure": {"cell": {"a": 4.278, "c": 6.549}, "sites": [["Hf", "1a", 0, 0, 0], ["Pd", "1b", 0, 0, 0.5], ["Ga", "1c", 0.5, 0.5, 0], ["Ga", "4i", 0, 0.5, 0.2868]], "relaxed_in": "r²SCAN", "starting_structure": "a calculated one from the Alexandria database"}, "values": {"mean_charges_e": {"Hf": 1.37, "Pd": -0.89, "Ga": -0.1}, "charges_of_unlike_sites_e": {"Ga1": -0.35, "Ga2": -0.03}, "mean_basin_volumes_Å3": {"Hf": 14.9, "Pd": 18.8, "Ga": 17.2}}, "ground_state": {"method": "r²SCAN", "program": "our DFT code", "energy_above_hull_meV_per_atom": 54, "magnetic_order": "none"}, "run_times": {"this_property": ["Our DFT code, r²SCAN single point with Bader charges (7 atoms, 720 k-points): 24 s on 4 vCPUs (Intel Xeon)."]}}